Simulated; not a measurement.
{"material": "amorphous SiO₂/largely crystalline HfO₂ with an oxide layer of 75% Rb and 25% Ge", "family": "dipole layers between amorphous silica and largely crystalline hafnia", "design": {"dopant": "Rb", "codopant": "Ge", "share": 25}, "added_cations_1e14_per_cm2": {"Ge": 1.81, "Rb": 5.44}, "method": "Learned potentials made this structure. NEP89 quenched the two films, and PET-MAD relaxed them, and then, with every mass set to 25 u, melted the middle of the stack at 5000 K, held it at 3200 K for 4.5 ps, cooled it to 1400 K in 9 ps and then to 100 K, and relaxed it. r²SCAN at 500 eV (PAW, Γ point, dipole correction) then relaxed it for up to 12 steps, towards 0.12 eV/Å. Atoms tagged 0 stayed where the potentials put them, and those tagged 2 moved as one body. The undoped stacks' and crystalline oxides' values were calculated beforehand in the DFT code, with the same PAW files. A threshold shift is the vacuum step of a blank, which is the same stack with a layer of HfO₂, less this stack's.", "check_against_measurements": "This method missed its check: for six elements, differences between mean shifts were 0.32 V off, where 0.25 was allowed and predicting no change gives 0.44. That supports a large change's direction, and not its size. The other quantities are unchecked. No measured shift was compared for Ge. No measured shift was compared for Rb.", "limits": "There is no silicon channel, gate metal or fixed charge, and the layer was put at the interface by hand. The potentials have no explicit long-range electrostatics. PET-MAD's energies favour large dipoles more than r²SCAN's do, so it probably exaggerates differences between layers. The slab's free faces can set its gap. The melt's height is fixed by an assumed volume for each oxide, which the added thickness mostly repeats.", "note": "This is one small glass. Its step scatters from glass to glass by 0.6 to 1.2 V, depending on the layer, so only the mean of many is a prediction. A state's shares are as the DFT code divides it among the atoms, and another division would give other shares.", "zero_of_the_shifts": "The blank only adds HfO₂ to HfO₂, which should shift nothing, yet its vacuum step lies 0.26 ± 0.05 V from that of the stack with no layer, for an unknown cause. So the zero of these shifts is unsure by about that much, and those from the blank were mostly more negative than the measured ones.", "threshold_shift_of_all_cells_V": {"mean": -1.638, "standard_error": 0.102, "cells": 123, "mean_from_the_stack_with_no_layer": -1.373}, "r2SCAN": {"vacuum_step_hafnia_less_silica_eV": 0.117, "slab_gap_eV": 3.426, "highest_filled_state_shares": {"O": 0.93, "Si": 0.0, "Hf": 0.03, "Rb": 0.03, "Ge": 0.01}, "lowest_empty_state_shares": {"O": 0.67, "Si": 0.23, "Hf": 0.01, "Rb": 0.09, "Ge": 0.01}, "threshold_shift_V": -1.762, "largest_force_left_eV_per_angstrom": 0.1, "dopants": {"Ge": {"effective_coordination_number": 3.89, "oxygen_bond_angstrom": 1.757, "share_of_its_oxygens_on_Si": 0.12, "share_of_its_oxygens_on_Hf": 0.75}, "Rb": {"effective_coordination_number": 4.95, "oxygen_bond_angstrom": 2.893, "share_of_its_oxygens_on_Si": 0.22, "share_of_its_oxygens_on_Hf": 0.74}}, "Si_O_Si_bridges": 47, "oxygens_on_one_Si": 2, "O_O_bonds": 0}, "structure_from_the_learned_potentials": {"cell_angstrom": [10.5, 10.5, 30.0], "elements": "O O O O O O Si Si Si O O O Si O Si Si Si Si O O O O O Si O O O Si O O Si O O O Si O O O Si O O Si O O O O O Si Si O Si O O O O O Si O O Si O Si O Si Si Si O O Si O O O O Hf Hf O Hf Hf O O Hf O O O Hf O O O O O O O Hf O Hf O O O O O Hf Hf O O O Hf Hf Hf O Hf O Hf O O O Hf O Hf O O O O O Hf O O O O O Hf O O Hf O Hf O O O Hf O O Hf Hf O Rb O O Rb O Rb Ge O Rb Ge Rb O Rb O O", "tags": "110011000000110100011000011101011011011011000001000010111000010101010111122221121222212121222121212221222112111121121212212111122212111111112212111111111111111", "positions_angstrom": [[0.862, 5.346, 12.388], [3.033, 5.497, 10.856], [2.245, 6.961, 6.233], [9.739, 0.756, 5.446], [0.69, 1.165, 11.358], [7.351, 10.182, 10.201], [4.377, 3.445, 7.014], [8.325, 4.834, 6.794], [2.793, 5.748, 7.161], [3.972, 4.904, 6.382], [1.731, 2.239, 9.084], [9.006, 8.667, 5.774], [4.984, 0.225, 12.292], [4.026, 9.514, 12.824], [6.05, 4.673, 9.022], [7.834, 0.331, 11.624], [5.438, 9.182, 6.85], [8.047, 7.608, 6.571], [8.058, 1.578, 7.217], [2.665, 2.764, 11.426], [3.604, 7.983, 10.724], [2.16, 9.079, 7.983], [0.265, 2.458, 7.023], [9.608, 6.411, 8.805], [4.755, 3.789, 8.574], [7.013, 3.994, 10.155], [2.781, 7.05, 12.983], [0.323, 10.113, 11.502], [3.973, 8.956, 6.175], [8.847, 4.35, 12.135], [6.451, 1.424, 7.095], [7.919, 1.941, 11.609], [3.355, 4.416, 13.201], [10.213, 9.863, 7.653], [10.164, 4.861, 11.377], [0.269, 3.646, 10.528], [1.187, 9.284, 5.576], [5.458, 6.044, 9.788], [3.361, 2.783, 12.873], [9.506, 5.06, 7.907], [9.614, 6.057, 10.392], [2.494, 5.545, 12.381], [5.422, 9.258, 8.493], [1.712, 4.614, 7.633], [3.032, 2.526, 6.9], [6.487, 8.022, 6.444], [5.645, 2.652, 6.382], [3.892, 6.541, 9.962], [9.346, 2.083, 6.357], [3.34, 6.514, 8.474], [2.411, 8.58, 6.448], [6.914, 4.845, 7.641], [7.926, 6.752, 14.916], [8.411, 7.38, 8.18], [0.353, 9.44, 10.066], [9.263, 10.11, 12.06], [1.33, 2.44, 10.608], [0.404, 7.352, 8.577], [8.251, 6.157, 5.857], [1.647, 2.975, 7.655], [6.047, 0.08, 6.291], [2.958, 8.469, 12.175], [5.942, 1.275, 8.627], [7.431, 3.545, 11.708], [10.173, 9.781, 6.032], [5.886, 10.434, 9.501], [8.738, 3.546, 5.873], [4.818, 0.166, 10.682], [0.667, 8.96, 8.597], [6.406, 3.923, 12.816], [1.486, 9.242, 12.286], [4.645, 1.743, 12.77], [0.01, 10.295, 18.5], [1.962, 4.464, 23.022], [8.96, 4.458, 23.028], [0.211, 0.323, 22.73], [0.216, 7.048, 24.123], [3.794, 8.83, 20.152], [5.629, 9.824, 20.867], [7.214, 5.573, 22.743], [8.492, 10.349, 17.345], [7.214, 0.324, 22.737], [5.465, 5.904, 24.554], [0.195, 3.044, 22.539], [3.712, 1.795, 24.123], [9.504, 1.411, 16.747], [1.961, 0.655, 24.54], [1.094, 1.676, 20.23], [5.459, 3.092, 24.507], [9.016, 1.083, 20.695], [1.971, 8.348, 24.486], [3.73, 8.297, 22.534], [0.207, 1.796, 24.122], [3.758, 4.226, 19.052], [3.72, 7.05, 24.122], [8.998, 4.619, 20.933], [8.966, 8.345, 24.5], [7.826, 2.867, 19.612], [1.966, 5.908, 24.546], [1.954, 3.094, 24.489], [5.466, 9.709, 23.018], [7.146, 8.283, 20.36], [8.962, 0.65, 24.548], [3.715, 0.324, 22.728], [5.47, 8.346, 24.498], [6.805, 1.109, 19.918], [4.98, 9.156, 16.644], [5.465, 4.459, 23.03], [4.469, 0.296, 15.462], [2.994, 2.645, 20.259], [2.149, 4.42, 20.942], [4.964, 2.831, 17.991], [5.457, 0.649, 24.546], [6.432, 1.368, 17.932], [2.857, 1.984, 18.377], [7.21, 1.796, 24.13], [2.719, 7.184, 19.744], [8.961, 9.709, 23.021], [9.03, 9.058, 20.926], [8.969, 5.902, 24.552], [3.72, 3.045, 22.541], [1.754, 0.967, 16.214], [3.718, 5.572, 22.738], [0.824, 1.572, 17.859], [2.009, 9.677, 20.876], [4.959, 2.0, 20.025], [7.833, 6.634, 19.562], [8.953, 3.093, 24.505], [7.208, 3.042, 22.545], [1.964, 9.713, 23.014], [10.489, 3.299, 18.508], [0.212, 5.57, 22.737], [3.796, 5.7, 20.391], [3.879, 7.977, 15.768], [7.143, 4.784, 19.81], [5.534, 4.677, 20.953], [7.16, 9.719, 15.893], [6.279, 4.338, 18.037], [9.807, 2.9, 20.336], [4.054, 9.504, 18.369], [0.21, 8.295, 22.537], [7.218, 7.049, 24.129], [0.088, 10.268, 20.468], [7.22, 8.294, 22.54], [5.088, 5.61, 15.43], [7.484, 9.844, 19.042], [2.509, 2.109, 14.044], [0.096, 6.667, 19.999], [6.33, 7.648, 17.172], [7.168, 6.874, 12.325], [7.701, 7.92, 16.123], [6.578, 10.435, 12.646], [6.778, 1.874, 14.831], [3.257, 1.517, 15.552], [1.321, 8.659, 15.754], [5.231, 7.293, 20.311], [9.038, 4.391, 16.272], [4.236, 2.893, 16.123], [9.198, 8.502, 16.91]]}, "structure_after_r2SCAN": {"cell_angstrom": [10.5, 10.5, 30.0], "elements": "O O O O O O Si Si Si O O O Si O Si Si Si Si O O O O O Si O O O Si O O Si O O O Si O O O Si O O Si O O O O O Si Si O Si O O O O O Si O O Si O Si O Si Si Si O O Si O O O O Hf Hf O Hf Hf O O Hf O O O Hf O O O O O O O Hf O Hf O O O O O Hf Hf O O O Hf Hf Hf O Hf O Hf O O O Hf O Hf O O O O O Hf O O O O O Hf O O Hf O Hf O O O Hf O O Hf Hf O Rb O O Rb O Rb Ge O Rb Ge Rb O Rb O O", "tags": "110011000000110100011000011101011011011011000001000010111000010101010111122221121222212121222121212221222112111121121212212111122212111111112212111111111111111", "positions_angstrom": [[0.827, 5.339, 12.331], [3.06, 5.457, 10.873], [2.245, 6.961, 6.233], [9.739, 0.756, 5.446], [0.616, 1.121, 11.291], [7.283, 10.142, 10.252], [4.377, 3.445, 7.014], [8.325, 4.834, 6.794], [2.793, 5.748, 7.161], [3.972, 4.904, 6.382], [1.731, 2.239, 9.084], [9.006, 8.667, 5.774], [4.905, 0.246, 12.32], [4.048, 9.447, 12.827], [6.05, 4.673, 9.022], [7.799, 0.328, 11.65], [5.438, 9.182, 6.85], [8.047, 7.608, 6.571], [8.058, 1.578, 7.217], [2.513, 2.772, 11.502], [3.572, 7.959, 10.728], [2.16, 9.079, 7.983], [0.265, 2.458, 7.023], [9.608, 6.411, 8.805], [4.755, 3.789, 8.574], [7.009, 3.974, 10.134], [2.774, 7.012, 12.983], [0.271, 10.075, 11.5], [3.973, 8.956, 6.175], [8.776, 4.366, 12.126], [6.451, 1.424, 7.095], [7.996, 1.916, 11.492], [3.25, 4.383, 13.267], [10.213, 9.863, 7.653], [10.101, 4.845, 11.362], [0.171, 3.617, 10.496], [1.187, 9.284, 5.576], [5.45, 6.037, 9.783], [3.111, 2.739, 12.996], [9.506, 5.06, 7.907], [9.596, 6.053, 10.377], [2.459, 5.511, 12.381], [5.422, 9.258, 8.493], [1.712, 4.614, 7.633], [3.032, 2.526, 6.9], [6.487, 8.022, 6.444], [5.645, 2.652, 6.382], [3.884, 6.523, 9.971], [9.346, 2.083, 6.357], [3.34, 6.514, 8.474], [2.411, 8.58, 6.448], [6.914, 4.845, 7.641], [6.951, 6.91, 15.406], [8.411, 7.38, 8.18], [0.283, 9.391, 10.065], [9.218, 10.076, 12.087], [1.246, 2.424, 10.597], [0.404, 7.352, 8.577], [8.251, 6.157, 5.857], [1.647, 2.975, 7.655], [6.047, 0.08, 6.291], [2.932, 8.442, 12.192], [5.942, 1.275, 8.627], [7.424, 3.472, 11.676], [10.173, 9.781, 6.032], [5.849, 10.44, 9.523], [8.738, 3.546, 5.873], [4.775, 0.226, 10.697], [0.667, 8.96, 8.597], [6.342, 3.7, 12.771], [1.474, 9.233, 12.255], [4.352, 1.648, 12.922], [-0.874, 10.527, 18.884], [0.994, 4.65, 23.457], [7.991, 4.644, 23.464], [-0.758, 0.508, 23.166], [-0.753, 7.233, 24.559], [2.83, 9.022, 20.586], [4.67, 10.034, 21.289], [6.245, 5.759, 23.179], [7.606, 10.536, 17.797], [6.245, 0.51, 23.173], [4.496, 6.089, 24.99], [-0.774, 3.23, 22.975], [2.743, 1.98, 24.558], [8.577, 1.597, 17.13], [0.992, 0.84, 24.976], [0.162, 1.885, 20.655], [4.491, 3.278, 24.943], [8.077, 1.302, 21.098], [1.002, 8.533, 24.922], [2.761, 8.482, 22.97], [-0.762, 1.981, 24.558], [2.787, 4.427, 19.485], [2.752, 7.235, 24.558], [8.062, 4.823, 21.369], [7.998, 8.53, 24.936], [6.894, 3.099, 20.035], [0.998, 6.093, 24.982], [0.985, 3.28, 24.925], [4.497, 9.895, 23.454], [6.184, 8.5, 20.8], [7.994, 0.835, 24.983], [2.746, 0.51, 23.164], [4.502, 8.531, 24.933], [5.857, 1.332, 20.33], [4.049, 9.424, 17.085], [4.497, 4.644, 23.466], [3.6, 0.599, 15.969], [2.048, 2.855, 20.681], [1.184, 4.613, 21.375], [4.021, 3.06, 18.41], [4.488, 0.835, 24.981], [5.501, 1.615, 18.354], [1.93, 2.187, 18.77], [6.241, 1.981, 24.566], [1.769, 7.38, 20.13], [7.993, 9.894, 23.456], [8.077, 9.282, 21.342], [8.0, 6.088, 24.987], [2.751, 3.231, 22.977], [0.824, 1.551, 16.421], [2.749, 5.757, 23.174], [-0.076, 1.834, 18.215], [1.048, 9.871, 21.302], [4.015, 2.219, 20.44], [6.867, 6.84, 20.019], [7.984, 3.278, 24.941], [6.239, 3.228, 22.98], [0.995, 9.899, 23.45], [9.582, 3.497, 18.926], [-0.757, 5.756, 23.173], [2.821, 5.903, 20.837], [2.914, 8.307, 16.156], [6.184, 4.994, 20.32], [4.543, 4.869, 21.395], [6.271, 9.919, 16.319], [5.311, 4.581, 18.534], [8.876, 3.11, 20.768], [3.084, 9.702, 18.799], [-0.759, 8.481, 22.973], [6.249, 7.235, 24.565], [-0.854, 10.49, 20.876], [6.251, 8.479, 22.975], [4.049, 5.932, 16.027], [6.535, 10.062, 19.461], [2.125, 2.209, 14.132], [-0.858, 6.898, 20.498], [5.361, 7.884, 17.617], [6.679, 6.541, 12.815], [6.752, 8.118, 16.581], [6.514, 10.574, 12.683], [6.124, 1.995, 15.15], [2.438, 1.858, 15.858], [0.398, 9.039, 16.337], [4.269, 7.5, 20.769], [7.844, 4.55, 17.034], [3.351, 3.228, 16.506], [8.264, 8.663, 17.367]]}, "run_times": ["melt and quench of 2 cells with the learned potential PET-MAD, 64 runs (159 atoms): 2,054 to 6,371 s each on 4 vCPUs (AMD EPYC, Intel Xeon).", "r²SCAN relaxation, 125 runs (159 atoms): 105 to 773 s each on 16 vCPUs (AMD EPYC, Intel Xeon).", "HSE06 single point, 4 runs (159 atoms): 440 to 1,208 s each on 16 vCPUs (AMD EPYC, Intel Xeon)."]}